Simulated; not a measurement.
{"formula": "CaMgAg4Zn2", "space_group": "R-3m", "property": "orbital make-up of the electronic states", "method": {"name": "r²SCAN, with Löwdin's projections of the states", "program": "our DFT code", "known_error": "In our tests on 61 crystals, our DFT code and VASP agreed within 0.05 eV on a centre and 1 point on a share nine times in ten, but another choice of orbitals often changes a share by 10 to 60% of itself, and typically moves a centre by 0.1 eV, or by 0.3 for an early metal's d and 0.7 for a metal's p."}, "notes": ["Our DFT code projects the states on free atoms' orbitals, made orthogonal by Löwdin's method, and our own script averages over energy, so counts and shares are approximate.", "A shell's centre is the mean energy of the middle 80% of its filled states, over all its element's atoms, and its marks are the means around their 10% and 90% points. Its count includes its share of the bonds, so a formally empty shell has one too.", "In our tests against measurement (in arXiv:1505.05245 and arXiv:2007.11150), r²SCAN put the d states of Zn and Cd 1.6 to 3.2 eV too high.", "Energies are from the Fermi level, and states are counted down to −12 eV, or −17 for Zn 3d. A shell may have gaps between its marks, so its centre is a mean and needn't be a level. Weight in a distant band can pull a mark far out, and the centre too.", "Densities of states are of both spins, and are converged to about 5%, except beside narrow peaks and in dips. Those at the Fermi level are averaged over about 0.1 eV, so beside a steep edge they take in its tail.", "The empty d shell of Ca is projected on for the shares, and not for the counts.", "The d shell of Ca is wide enough to take in part of the neighbours' states, so its weight at the Fermi level can be too high."], "caution": "Some of these results are doubtful; see the notes after them.", "values": {"filled_shells": {"Ag 4d": {"electrons_per_atom": 9.9, "centre_eV": -5.28, "lower_mark_eV": -6.2, "upper_mark_eV": -4.5}, "Zn 3d": {"electrons_per_atom": 10.0, "centre_eV": -7.52, "lower_mark_eV": -7.6, "upper_mark_eV": -6.9}}, "states_at_the_fermi_level_per_eV_per_atom": 0.3, "mean_states_per_eV_per_atom_in_ranges_from_the_fermi_level": {"−1.5 to 0 eV": 0.32, "−0.3 to 0 eV": 0.3, "0 to 0.3 eV": 0.33, "0 to 1.5 eV": 0.35}, "shares_at_the_fermi_level_percent": {"Ca 3d": 19, "Ag 4d": 5, "the rest": 76}, "states_at_the_fermi_level_per_eV_per_atom_of_its_element": {"Ca 3d": 0.45, "Ag 4d": 0.029, "Zn 3d": 0.005}}, "structure": {"cell": {"a": 4.556, "c": 24.91}, "sites": [["Ca", "3a", 0, 0, 0], ["Mg", "3b", 0, 0, 0.5], ["Ag", "6c", 0, 0, 0.1264], ["Ag", "6c", 0, 0, 0.3945], ["Zn", "6c", 0, 0, 0.2441]], "relaxed_in": "r²SCAN", "starting_structure": "a calculated one from the Alexandria database"}, "ground_state": {"method": "r²SCAN", "program": "our DFT code", "energy_above_hull_meV_per_atom": 82, "magnetic_order": "none"}, "notes_on_the_results": {"notes": ["Within 1.5 eV of the Fermi level the density of states, per eV and atom and averaged over about 0.1 eV, is highest (0.38) at +1.00 eV. Within 1.5 eV of the Fermi level it is lowest (0.29) at −1.40 eV.", "The rest of the states lies in shells that aren't named, such as most elements' outer s, or in no orbital, as between the atoms. At the Fermi level it is so large that the named shells are a poor description. Most metals' empty p shells aren't projected on, so their neighbours' counts and shares take in part of that weight."]}, "run_times": {"this_property": ["Our DFT code, r²SCAN single point with density of states, 2 runs (8 atoms, 9×9×9 k-mesh, 17×17×17 k-mesh for the density of states): 27 to 32 s each on 16 vCPUs (AMD EPYC).", "Of these, the runs added for the analysis of the shells (methods run: r²SCAN) used 7.2 vCPU-minutes.", "Of these, the runs added for the analysis of the Fermi level (methods run: r²SCAN) used 8.5 vCPU-minutes.", "A calculation may also rest on runs that weren't added for it."]}}